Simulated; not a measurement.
{"formula": "C6H18F4GeP2", "space_group": "P2_1/c", "property": "spin–orbit splittings at the band edges", "method": {"name": "r²SCAN with spin–orbit coupling", "program": "dft", "known_error": "In our tests on 11 semiconductors with no atom heavier than tellurium, r²SCAN's split-off energies were typically 5% under the measured ones (in Carrier and Wei, arXiv:cond-mat/0403409), while its gaps are usually too narrow, and its spin splittings have had only one test against measurement (Sakano et al., arXiv:1205.3005)."}, "notes": ["The bands, and so the gap, were made self-consistent with spin–orbit coupling, with no atom moved.", "The crystal has an inversion, which with time reversal keeps every level twofold, so no band's spins are split.", "Coordinates of k are in the reciprocal axes of the conventional cell.", "The remaining notes are on the crystal's structure and ground state.", "In a crystal of molecules, the gap in r²SCAN+rVV10 was typically 35 to 45% narrower than by G₀W₀ in our tests."], "values": {"r²SCAN_gap_without_the_coupling_eV": 5.94, "r²SCAN_gap_with_the_coupling_eV": 5.94, "valence_top_at": "Γ", "conduction_bottom_at": "near k = (0.1, 0.41, −0.56)", "valence_spin_splitting_meV": 0, "valence_spin_splitting_coefficient_α_eV_Å": 0, "conduction_spin_splitting_meV": 0, "conduction_spin_splitting_coefficient_α_eV_Å": 0}, "structure": {"cell": {"a": 5.997, "b": 9.901, "c": 11.153, "beta": 120.93}, "sites": [["Ge", "2a", 0, 0, 0], ["C", "4e", 0.1315, 0.1772, 0.6441], ["C", "4e", 0.2481, 0.6726, 0.3254], ["C", "4e", 0.3018, 0.1051, 0.345], ["P", "4e", 0.0485, 0.1556, 0.1723], ["H", "4e", 0.017, 0.6424, 0.9596], ["H", "4e", 0.1441, 0.1115, 0.7257], ["H", "4e", 0.2208, 0.7463, 0.2459], ["H", "4e", 0.3103, 0.575, 0.3076], ["H", "4e", 0.3198, 0.1791, 0.6516], ["H", "4e", 0.2751, -0.0007, 0.3618], ["H", "4e", 0.2933, 0.1697, 0.4217], ["H", "4e", 0.4007, 0.7044, 0.4292], ["H", "4e", 0.4892, 0.1161, 0.3521], ["F", "4e", 0.1515, 0.118, 0.9353], ["F", "4e", 0.3166, 0.5766, 0.6214]], "relaxed_in": "r²SCAN+rVV10", "starting_structure": "a measured one from the Crystallography Open Database"}, "ground_state": {"method": "r²SCAN+rVV10", "program": "dft", "energy_above_hull_meV_per_atom": 0, "magnetic_order": "none"}, "notes_on_the_results": {"notes": ["Without the coupling, neither edge is a threefold level that lies clear of the other bands, so no split-off energy is given.", "The remaining notes are on the crystal's structure and ground state.", "Its volume ends 5% smaller than in the measured structure from which it began. The calculation leaves out thermal and zero-point expansion."]}, "run_times": {"this_property": ["r²SCAN single point, 2 runs (62 atoms): 8 s (16 k-points) and 14 s (72 k-points) on 16 vCPUs (Intel Xeon).", "r²SCAN single point with band energies, 4 runs (62 atoms, 16 k-points): from 9 s (bands at 35 k-points) to 33 s (bands at 69 k-points) on 16 vCPUs, summing to 73 s.", "r²SCAN+SOC single point with band energies (62 atoms, 16 k-points, with a search for the band edges over many further k-points): 17 s on 16 vCPUs (AMD EPYC).", "Together these used 30 vCPU-minutes."]}}